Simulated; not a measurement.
{"formula": "CuS", "space_group": "P6_3/mmc", "property": "optical response and colour of a metal", "method": {"name": "r²SCAN", "program": "dft", "known_error": "In our tests on 21 metals, its reflectance near 633 nm missed the measured one by 4 percentage points in the median, but by 19 to 28 in copper, TiN and AuAl₂, and in an earlier test by 38 in VN."}, "notes": ["The spectrum is that of independent particles, without local fields or spin–orbit coupling. The free electrons' damping isn't calculated, but taken as 0.1 eV. The transitions between bands are smeared by 0.1 eV, and their lifetimes, which would smooth peaks and dips, are left out.", "A reflectance is a flat surface's at normal incidence, and the colour is that of its mirror reflection in daylight. They and ε are means over polarisations. The film is free-standing and has that mean ε, and the sunlight is AM1.5G. The sphere is far smaller than the wavelength, and a value for a range is a mean over photon energy. The dip is the lowest clear local minimum from 390 to 750 nm, and its place is only rough.", "r²SCAN puts the filled d bands of Cu too high, so any transitions from them begin too low, in a true metal by some tenths of an eV.", "The lowest plasmon is taken as the first energy at which ε₁ rises through zero with an ε₂ under 2, or under 5 if that zero is sharp. The strongest peak of energy loss can lie far higher.", "The remaining notes are on the crystal's structure and ground state.", "A real form can lie above another if it is made at high pressure or temperature. DFT can also misrank two forms, as r²SCAN puts rutile above anatase, and hcp Co above bcc."], "caution": "The crystal's structure or ground state is in some doubt; see the notes after the results.", "structure": {"cell": {"a": 3.771, "c": 16.34}, "sites": [["Cu", "2c", "1/3", "2/3", 0.25], ["Cu", "4f", "1/3", "2/3", 0.6071], ["S", "2d", "1/3", "2/3", 0.75], ["S", "4e", 0, 0, 0.0643]], "relaxed_in": "r²SCAN", "starting_structure": "a measured one from the Crystallography Open Database"}, "values": {"unscreened_plasma_energy_of_free_electrons_eV": 3.42, "least_unscreened_plasma_energy_over_polarisations_eV": 1.42, "polarisation_of_plasmon_and_onset": "across c", "lowest_plasmon_eV": 1.77, "interband_onset_eV": null, "width_of_clear_window_above_plasmon_eV": 0.54, "reflectance_percent": {"450 nm": 29, "550 nm": 19, "633 nm": 12, "650 nm": 11}, "permittivity_at_633_nm": {"ε1": 4.5, "ε2": 1.5}, "dip_in_reflectance": {"wavelength_nm": 660, "reflectance_percent": 11}, "interband_ε2": {"0.5 eV": 11, "0.75 eV": 3.2, "1 eV": 3.7, "1.25 eV": 2.9, "1.5 eV": 2.8, "2 eV": 1.5, "3 eV": 5.6, "5 eV": 8.4}, "colour_CIELAB": {"L*": 50, "a*": -5, "b*": -17, "C*": 17}, "sunlight_absorbed_by_an_opaque_piece_percent": 60, "daylight_through_a_10_nm_film_percent": 71, "width_of_hyperbolic_range_eV": 0.98, "absorption_of_a_small_sphere_in_water_um2_per_um3": {"400 to 700 nm": 11, "700 to 1350 nm": 24}, "mean_interband_ε2_from_800_to_2500_nm": 3.8}, "measured": ["Measured on CuS (P63/mmc): plasma energy 4.5 eV (nanostructure, Drude fit).", "Measured on CuS (P63/mmc): plasma energy 4.02 eV (nanostructure, Drude fit)."], "ground_state": {"method": "r²SCAN", "program": "dft", "energy_above_hull_meV_per_atom": 8, "magnetic_order": "none"}, "notes_on_the_results": {"notes": ["The free electrons' plasma energy is 3.42 eV (4.1 across c and 1.4 along c). The plasmon is given for light polarised across c, where the crystal conducts best. With the transitions between bands, the lowest plasmon lies at 1.77 eV, where that polarisation's ε₁ rises through zero and ε₂, with the free electrons' part, is 0.82. By axis, the lowest plasmons are: 1.77 eV across c and none under 8 eV (a zero at 0.59 eV is too damped) along c.", "Up to 8 eV, the mean ε₂ of the transitions between bands has local peaks of 7.8 at 2.8 eV and 8.4 at 5.0 eV. For light polarised across c, the ε₂ of the transitions between bands is already over 1 at 0.3 eV, the lowest energy that is looked at, so no onset is given. But it falls under 1 higher up. Counting only energies below 5 eV, it stays there longest from 1.52 eV, and that stretch ends at 2.31 eV. It stays under 1 from the plasmon up to 2.31 eV, which is a clear window of 0.54 eV.", "At 633 nm, by axis, ε is 1.7 + 0.76i across c and 10 + 3.1i along c. Depending on the polarisation, it reflects 3% across c and 29% along c, a contrast of 25 points by the unrounded values.", "Between 0.5 and 5 eV, a small sphere of it in water absorbs with its most prominent peak at 1.49 eV, where its cross-section for each volume is 68 μm² per μm³ and ε is −3.3 + 1.6i for the polarisation that absorbs most. The sphere's plasmon needs ε₁ near −3.5 and a small ε₂.", "From 0.70 eV to 1.68 eV the crystal is hyperbolic: ε₁ is negative for one polarisation and positive for another, and in both larger in size than ε₂. The loss matters least at 0.80 eV, where ε is −25 + 6.0i across c and 7.3 + 3.7i along c. Its lower end is set by the positive ε₁, and just beyond it ε is 3.7 + 4.0i along c. Its upper end is set by the negative ε₁, and just beyond it ε is −0.86 + 0.95i across c.", "The remaining notes are on the crystal's structure and ground state.", "The crystal lies 8 meV per atom above another structure of this formula, one from our own calculations in space group R-3m."]}, "run_times": {"this_property": ["r²SCAN single point with independent-particle optics (12 atoms, 432 k-points, 60 empty bands): 27 min on 4 vCPUs (AMD EPYC)."]}}